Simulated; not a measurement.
{"formula": "CaAuBi2", "space_group": "P4/nmm", "property": "Mössbauer parameters", "of": {"nucleus": "197Au"}, "method": {"name": "r²SCAN+rVV10", "program": "dft", "known_error": "Those of linear gold(I) were 11 to 38% too small, and those of square-planar gold(III) up to 1.9 mm/s off, most of all where the measured one is near zero."}, "notes": ["Spin–orbit coupling is left out, which can move the gradients at and beside Au and Bi. In our tests it moved some heavy elements' by next to nothing, and Bi's in Bi₂Se₃ by over half."], "structure": {"origin_choice": 2, "cell": {"a": 4.657, "c": 9.706}, "sites": [["Ca", "2c", 0.25, 0.25, 0.2289], ["Au", "2a", 0.75, 0.25, 0], ["Bi", "2b", 0.75, 0.25, 0.5], ["Bi", "2c", 0.25, 0.25, 0.8128]], "relaxed_in": "r²SCAN+rVV10", "starting_structure": "a calculated one from the Alexandria database"}, "values": {"sites": {"Au": {"isomer_shift_mm_per_s": null, "quadrupole_splitting_mm_per_s": -0.22, "Vzz_1e21_V_per_m2": -2.03, "asymmetry": 0, "Vzz_axis": "along c"}}}, "ground_state": {"method": "r²SCAN+rVV10", "program": "dft", "energy_above_hull_meV_per_atom": 92, "magnetic_order": "none"}, "notes_on_the_results": {"notes": ["The parameters are for atoms at rest. Velocities are for the γ ray of 77.3 keV. The splitting has the sign of eQVzz, for the ground level's tabulated quadrupole moment Q of +547 mb (Stone, IAEA, INDC(NDS)-0833, 2021).", "At Au the isomer shift comes out as +2.09 mm/s.", "At Au, a coarser mesh of k-points changes the quadrupole splitting by 0.01 mm/s.", "By Löwdin's projections in the DFT code, Au's d orbitals hold 9.71 electrons, and dxy + dx²−y² − (dxz + dyz)/2 − dz² is +0.03, with z along the axis of Vzz. These counts move charge from anions to cations, so they compare only between sites with like neighbours, and to about 0.03 electron. A positive imbalance makes Vzz more positive, but uneven p orbitals, which aren't counted, often outweigh it.", "The isomer shift is against a source in Pt, from the density at the nucleus by a straight line that is fitted to the measured shifts of 12 sites. It misses those by nearly a fifth of their range, so the shift isn't given as a value."]}, "run_times": {"this_property": ["r²SCAN+rVV10 single point with electric field gradients (8 atoms, 1,960 k-points): 55 s on 4 vCPUs (Intel Xeon).", "r²SCAN+rVV10 single point with electric field gradients on a coarser k-mesh as a check (8 atoms, 968 k-points): 80 s on 4 vCPUs (Intel Xeon).", "r²SCAN+rVV10 single point (8 atoms, 432 k-points): 26 s on 4 vCPUs (Intel Xeon).", "Together these used 11 vCPU-minutes."]}}